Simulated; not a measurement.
{"formula": "Ag2PdSnF8", "space_group": "P-1", "property": "infrared spectrum", "method": {"name": "r²SCAN, from the harmonic vibrations at Γ and the Born charges", "program": "dft", "known_error": "In our tests of r²SCAN on 200 measured infrared and Raman lines of 41 crystals, half of the frequencies were within 1.6% and nine in ten within 7%, soft ones worst, but no intensity was compared with a measurement."}, "notes": ["By symmetry, the optical modes are 15Ag, seen in Raman spectra alone; and 18Au, seen in infrared spectra alone.", "Only a few kinds of bond are examined in naming a mode's motion, so it may also stretch others.", "The lines are at their harmonic, transverse frequencies. Stability away from Γ wasn't calculated. Intensities are areas, averaged over directions and for a mole of the formula as it's written. A relative one has the largest as 100, and is null where symmetry forbids the line. Only the main shares of the kinetic energy are given.", "The values leave out spin–orbit coupling.", "The remaining notes are on the crystal's structure and ground state.", "r²SCAN puts Cu's and Ag's filled d levels too high, so such a compound's gap is typically 1 to 2 eV too narrow, and can close."], "caution": "Some of these results are doubtful; see the notes after them.", "structure": {"cell": {"a": 4.857, "b": 5.251, "c": 7.202, "alpha": 84.71, "beta": 87.82, "gamma": 85.19}, "sites": [["Ag", "2i", 0.4342, 0.5109, 0.7518], ["Pd", "1a", 0, 0, 0], ["Sn", "1b", 0, 0, 0.5], ["F", "2i", 0.1357, 0.1256, 0.7376], ["F", "2i", 0.1197, 0.2972, 0.3445], ["F", "2i", 0.3076, 0.7352, 1.0121], ["F", "2i", 0.3519, 0.7965, 0.461]], "relaxed_in": "r²SCAN", "starting_structure": "a calculated one from the Alexandria database"}, "values": {"infrared_active_lines": 18, "strongest_line_cm-1": 506, "its_intensity_km_per_mol": 444, "total_intensity_km_per_mol": 2303, "highest_polar_longitudinal_frequency_cm-1": 607, "lines": [{"frequency_cm-1": 50, "symmetry": "Ag", "relative_intensity": null, "raman_active": true, "kinetic_energy": "Ag 52%, F 48%"}, {"frequency_cm-1": 56, "symmetry": "Ag", "relative_intensity": null, "raman_active": true, "kinetic_energy": "Ag 84%, F 16%"}, {"frequency_cm-1": 61, "symmetry": "Au", "relative_intensity": 5, "raman_active": false, "kinetic_energy": "Pd 43%, Ag 30%, F 23%"}, {"frequency_cm-1": 61, "symmetry": "Ag", "relative_intensity": null, "raman_active": true, "kinetic_energy": "F 52%, Ag 48%"}, {"frequency_cm-1": 85, "symmetry": "Au", "relative_intensity": 7, "raman_active": false, "kinetic_energy": "Ag 49%, F 26%, Sn 21%"}, {"frequency_cm-1": 94, "symmetry": "Au", "relative_intensity": 3, "raman_active": false, "kinetic_energy": "F 41%, Sn 28%, Pd 16%"}, {"frequency_cm-1": 98, "symmetry": "Ag", "relative_intensity": null, "raman_active": true, "kinetic_energy": "F 57%, Ag 43%"}, {"frequency_cm-1": 100, "symmetry": "Au", "relative_intensity": 3, "raman_active": false, "kinetic_energy": "F 32%, Ag 27%, Sn 25%"}, {"frequency_cm-1": 119, "symmetry": "Au", "relative_intensity": 13, "raman_active": false, "kinetic_energy": "Ag 46%, F 27%, Pd 22%"}, {"frequency_cm-1": 130, "symmetry": "Ag", "relative_intensity": null, "raman_active": true, "kinetic_energy": "F 70%, Ag 30%"}, {"frequency_cm-1": 143, "symmetry": "Au", "relative_intensity": 3, "raman_active": false, "kinetic_energy": "F 54%, Pd 33%"}, {"frequency_cm-1": 144, "symmetry": "Ag", "relative_intensity": null, "raman_active": true, "kinetic_energy": "F 73%, Ag 27%"}, {"frequency_cm-1": 161, "symmetry": "Ag", "relative_intensity": null, "raman_active": true, "kinetic_energy": "F 93%"}, {"frequency_cm-1": 173, "symmetry": "Au", "relative_intensity": 13, "raman_active": false, "kinetic_energy": "F 63%, Sn 21%"}, {"frequency_cm-1": 185, "symmetry": "Ag", "relative_intensity": null, "raman_active": true, "kinetic_energy": "F 95%"}, {"frequency_cm-1": 190, "symmetry": "Au", "relative_intensity": 13, "raman_active": false, "kinetic_energy": "F 67%, Sn 26%"}, {"frequency_cm-1": 194, "symmetry": "Au", "relative_intensity": 4, "raman_active": false, "kinetic_energy": "F 81%, Pd 16%"}, {"frequency_cm-1": 203, "symmetry": "Au", "relative_intensity": 9, "raman_active": false, "kinetic_energy": "F 82%"}, {"frequency_cm-1": 235, "symmetry": "Au", "relative_intensity": 20, "raman_active": false, "kinetic_energy": "F 77%, Sn 18%"}, {"frequency_cm-1": 240, "symmetry": "Au", "relative_intensity": 51, "raman_active": false, "kinetic_energy": "F 77%, Sn 20%"}, {"frequency_cm-1": 251, "symmetry": "Ag", "relative_intensity": null, "raman_active": true, "kinetic_energy": "F 97%"}, {"frequency_cm-1": 264, "symmetry": "Ag", "relative_intensity": null, "raman_active": true, "kinetic_energy": "F 99%"}, {"frequency_cm-1": 281, "symmetry": "Au", "relative_intensity": 8, "raman_active": false, "kinetic_energy": "F 90%"}, {"frequency_cm-1": 315, "symmetry": "Ag", "relative_intensity": null, "raman_active": true, "kinetic_energy": "F 100%"}, {"frequency_cm-1": 390, "symmetry": "Au", "relative_intensity": 32, "raman_active": false, "kinetic_energy": "F 66%, Pd 21%"}, {"frequency_cm-1": 440, "symmetry": "Ag", "relative_intensity": null, "raman_active": true, "kinetic_energy": "F 100%", "motion": "stretches Sn–F and Pd–F"}, {"frequency_cm-1": 468, "symmetry": "Ag", "relative_intensity": null, "raman_active": true, "kinetic_energy": "F 100%", "motion": "stretches Sn–F"}, {"frequency_cm-1": 476, "symmetry": "Au", "relative_intensity": 91, "raman_active": false, "kinetic_energy": "F 86%", "motion": "stretches Sn–F and Pd–F"}, {"frequency_cm-1": 506, "symmetry": "Au", "relative_intensity": 100, "raman_active": false, "kinetic_energy": "F 72%, Pd 27%", "motion": "stretches Pd–F"}, {"frequency_cm-1": 507, "symmetry": "Ag", "relative_intensity": null, "raman_active": true, "kinetic_energy": "F 100%", "motion": "stretches Pd–F"}, {"frequency_cm-1": 549, "symmetry": "Au", "relative_intensity": 83, "raman_active": false, "kinetic_energy": "F 80%, Sn 19%", "motion": "stretches Sn–F"}, {"frequency_cm-1": 560, "symmetry": "Ag", "relative_intensity": null, "raman_active": true, "kinetic_energy": "F 100%", "motion": "stretches Sn–F"}, {"frequency_cm-1": 578, "symmetry": "Au", "relative_intensity": 64, "raman_active": false, "kinetic_energy": "F 79%, Sn 21%", "motion": "stretches Sn–F"}]}, "ground_state": {"method": "r²SCAN", "program": "dft", "energy_above_hull_meV_per_atom": 48, "magnetic_order": "none"}, "notes_on_the_results": {"notes": ["The second strongest line, at 476 cm⁻¹, is 91% as strong as the strongest, so a small error could make them change places.", "The Born charges, as means over directions and each element's atoms, are 1.34 for Ag, 1.83 for Pd, 3.91 for Sn and −1.05 for F. A line's dipole needn't follow from the mean Born charges, since their principal values run from 0.43 to 3.12 for Pd and from −2.09 to −0.41 for F."]}, "run_times": {"this_property": ["r²SCAN DFPT Γ-point phonons, permittivity and Born charges with their ground state (12 atoms, 140 k-points, further k-points of its own for the field's response): 51 s on 16 vCPUs (AMD EPYC)."]}}